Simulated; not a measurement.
{"formula": "PdAuF5", "space_group": "P-1", "property": "quasiparticle band gap", "method": {"name": "G₀W₀ from r²SCAN, without phonons or spin–orbit coupling", "program": "VASP 6.6.1", "known_error": "We have no test on such magnets, and in our tests on 16 magnetic insulators of 3d metals, G₀W₀ from r²SCAN missed the measured gap, mostly an optical one, by 0.35 eV on average and by 1.1 at worst, and was usually too narrow."}, "notes": ["Whether the gap is direct is judged in the zone of the magnetic cell, which is twice as large as the crystal's primitive cell and folds its bands.", "VASP gives the quasiparticle levels, in the ground state's magnetic order, and our own scripts extrapolate them in k-points and basis and interpolate them between k-points.", "The remaining notes are on the crystal's structure and ground state.", "r²SCAN can choose the wrong magnetic order, or give one to a crystal that really has none."], "values": {"band_gap_eV": 1.67, "gap_type": "indirect, but nearly direct", "least_direct_gap_eV": 1.77, "numerical_error_eV": 0.19, "band_gap_with_spin_orbit_eV": null, "band_gap_in_r²SCAN_eV": 0.51, "quasiparticle_weight_at_valence_top": 0.63, "quasiparticle_weight_at_conduction_bottom": 0.65}, "structure": {"cell": {"a": 4.147, "b": 5.016, "c": 5.571, "alpha": 91.38, "beta": 101.3, "gamma": 110.84}, "sites": [["Pd", "1a", 0, 0, 0], ["Au", "1g", 0, 0.5, 0.5], ["F", "1d", 0.5, 0, 0], ["F", "2i", 0.1455, 0.3907, 0.8242], ["F", "2i", 0.2005, 0.249, 0.3603]], "relaxed_in": "r²SCAN", "starting_structure": "a calculated one, made by putting other elements into a structure from the Materials Project or the Crystallography Open Database and relaxing it with the learned potential PET-OMat"}, "ground_state": {"method": "r²SCAN", "program": "our DFT code", "energy_above_hull_meV_per_atom": 10, "band_gap_eV": 0.56, "band_gap_with_spin_orbit_eV": 0.55, "magnetic_order": "antiferromagnetic"}, "notes_on_the_results": {"notes": ["By their charge within the atoms' spheres, the states at the top are 58% Pd d and 32% F p, and those at the bottom 34% Pd d, 33% Au d and 24% F p. In these runs r²SCAN's own gap is 0.51 eV. The electrons' permittivity ε∞, in the RPA on r²SCAN's orbitals, is 5.2 on the finest mesh, and 6.8 on the one before. The quasiparticles' weights Z are 0.63 at the top and 0.65 at the bottom.", "Convergence: meshes of 8 and 12 k-points, with the screening and the empty bands cut off at 100 eV, put the two edge states 1.65 eV apart. Extrapolating the mesh changes that by +0.03 eV, and extrapolating the basis by −0.01 eV. These steps are numerical, and only their sum is G₀W₀'s gap. The basis's effect was found on a coarse mesh, in the chemical cell with parallel spins, with cutoffs of up to 400 eV, and carried to these states by a fit on their orbitals. The gap's numerical error is about ±0.19 eV, mostly from the basis.", "With spin–orbit coupling and the spins along c, the gap is 1.65 eV. The shifts are those of like states in self-consistent r²SCAN+U, at the edges' k-points and others near them in energy. That run has a U of 4 eV, starts from the collinear filling of the d orbitals, and tries no other. These values with the coupling are unsure, since on Pd the coupling may be strong enough to reorder a shell or to bring another level to the gap, which such shifts would miss."]}, "run_times": {"this_property": ["Our DFT code, r²SCAN single point with band energies (14 atoms, 192 k-points, bands at 5 k-points, spin-polarised): 10 s on 16 vCPUs (AMD EPYC)."]}}